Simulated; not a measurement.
{"formula": "Zn5GaAl6", "space_group": "C2/m", "property": "optical response and colour of a metal", "method": {"name": "r²SCAN", "program": "dft", "known_error": "In our tests on 21 metals, its reflectance near 633 nm missed the measured one by 4 percentage points in the median, but by 19 to 28 in copper, TiN and AuAl₂, and in an earlier test by 38 in VN."}, "notes": ["The spectrum is that of independent particles, without local fields or spin–orbit coupling. The free electrons' damping isn't calculated, but taken as 0.1 eV. The transitions between bands are smeared by 0.1 eV, and their lifetimes, which would smooth peaks and dips, are left out.", "A reflectance is a flat surface's at normal incidence, and the colour is that of its mirror reflection in daylight. They and ε are means over polarisations. The film is free-standing and has that mean ε, and the sunlight is AM1.5G. The sphere is far smaller than the wavelength, and a value for a range is a mean over photon energy. The dip is the lowest clear local minimum from 390 to 750 nm, and its place is only rough.", "The lowest plasmon is taken as the first energy at which ε₁ rises through zero with an ε₂ under 2, or under 5 if that zero is sharp. The strongest peak of energy loss can lie far higher. Over 8 eV ε₁ often grazes zero, so the plasmon can be many eV wide, and another zero could have counted. Its energy hasn't been tested against measurement."], "values": {"unscreened_plasma_energy_of_free_electrons_eV": 10.41, "least_unscreened_plasma_energy_over_polarisations_eV": 10.26, "polarisation_of_plasmon_and_onset": "none, as they are those of the mean ε", "lowest_plasmon_eV": 14.81, "interband_onset_eV": null, "reflectance_percent": {"450 nm": 87, "550 nm": 82, "633 nm": 78, "650 nm": 78}, "permittivity_at_633_nm": {"ε1": -30, "ε2": 38}, "dip_in_reflectance": {"wavelength_nm": 660, "reflectance_percent": 78}, "interband_ε2": {"0.5 eV": 70, "0.75 eV": 41, "1 eV": 47, "1.25 eV": 28, "1.5 eV": 23, "2 eV": 37, "3 eV": 9.8, "5 eV": 1.5}, "plasmonic_quality_−ε1/ε2_at_633_nm": 0.79, "colour_CIELAB": {"L*": 93, "a*": -1, "b*": -3, "C*": 4}, "sunlight_absorbed_by_an_opaque_piece_percent": 13, "daylight_through_a_10_nm_film_percent": 7, "width_of_hyperbolic_range_eV": 0.0, "absorption_of_a_small_sphere_in_water_um2_per_um3": {"400 to 700 nm": 4.1, "700 to 1350 nm": 1.3}, "mean_interband_ε2_from_800_to_2500_nm": 38}, "structure": {"cell": {"a": 4.9, "b": 8.483, "c": 9.062, "beta": 100.24}, "sites": [["Zn", "2a", 0, 0, 0], ["Zn", "4g", 0, 0.3341, 0], ["Zn", "4h", 0, 0.1665, 0.5], ["Ga", "2d", 0, 0.5, 0.5], ["Al", "4i", 0.248, 0, 0.7519], ["Al", "8j", 0.2484, 0.1678, 0.2482]], "relaxed_in": "r²SCAN", "starting_structure": "a calculated one from the Alexandria database"}, "ground_state": {"method": "r²SCAN", "program": "dft", "energy_above_hull_meV_per_atom": 43, "magnetic_order": "none"}, "notes_on_the_results": {"notes": ["The free electrons' plasma energy is 10.41 eV (10.6 nearly perpendicular to the ab plane, 10.3 at 3° from a and 10.3 along b). With the transitions between bands, the lowest plasmon lies at 14.81 eV, where the mean ε₁ rises through zero and ε₂, with the free electrons' part, is 0.32.", "Up to 8 eV, the mean ε₂ of the transitions between bands has a local peak of 37 at 2.0 eV. It is already over 1 at 0.3 eV, the lowest energy that is looked at, so no onset is given. A clear window, in which it stays under 1 just above the plasmon, is looked for only where the plasmon lies under 5 eV.", "At 633 nm, depending on the polarisation, the reflectance runs from 76 to 79%, a contrast of 3 points.", "The absorption of a small sphere of it in water has no strong, clear peak between 0.5 and 5 eV, but rises to 29 μm² per μm³ by 5 eV. The sphere's plasmon needs ε₁ near −3.5 and a small ε₂."]}, "run_times": {"this_property": ["r²SCAN single point with independent-particle optics (12 atoms, 300 k-points, 107 bands, k·p interpolation between the k-points): 2.4 min on 16 vCPUs (AMD EPYC)."]}}